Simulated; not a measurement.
{"formula": "Tl2Fe(SO4)2·6H2O", "space_group": "P2_1/c", "property": "orbital make-up of the electronic states", "method": {"name": "r²SCAN+U (U = 2.5 eV on Fe), with Löwdin's projections of the states", "program": "our DFT code", "known_error": "In our tests on eleven compounds of Cr to Ni, VASP's U, which acts on other orbitals than our DFT code's, gave the d states 1 to 9 points more of the valence edge, in one made the lowest empty state another band's, and moved the d states' centre up by up to 0.4 eV and the anion's p down by up to 0.6 in the five where those were compared, while another choice of orbitals often changes a share by 10 to 60% of itself."}, "notes": ["Our DFT code projects the states on free atoms' orbitals, made orthogonal by Löwdin's method, and our own script averages over energy, so counts and shares are approximate.", "A shell's centre is the mean energy of the middle 80% of its filled states, over all its element's atoms, and its marks are the means around their 10% and 90% points. Its count includes its share of the bonds, so a formally empty shell has one too.", "Energies are from the valence-band top, and states are counted down to −12 eV, or −17 for Tl 6s. A shell may have gaps between its marks, so its centre is a mean and needn't be a level. Weight in a distant band can pull a mark far out, and the centre too.", "The U lowers the filled states of the shell that it acts on and raises the empty ones, so these figures depend on its size.", "The shares of the highest filled and the lowest empty state are means over any states that are degenerate with them. Those within 0.3 eV can differ, since a flatter band nearby can outweigh that state.", "The rest of the states lies in shells that aren't named, such as most elements' outer s, or in no orbital, as between the atoms. Most metals' empty p shells aren't projected on, so their neighbours' counts and shares take in part of that weight.", "These states are calculated without spin–orbit coupling, which would split Tl 6p.", "The remaining notes are on the crystal's structure and ground state.", "In our tests on oxides, the gap in r²SCAN with a U missed measured ones by 0.5 eV on average, and was about as often too wide as too narrow.", "With spin–orbit coupling a gap in r²SCAN+U is usually too narrow, so it needn't be nearer the real one than the gap without.", "r²SCAN+U can choose the wrong magnetic order, or give one to a crystal that really has none."], "caution": "Some of these results are doubtful; see the notes after them.", "structure": {"cell": {"a": 6.247, "b": 12.364, "c": 9.183, "beta": 105.56}, "sites": [["Tl", "4e", 0.3465, 0.15, 0.6324], ["Fe", "2a", 0, 0, 0], ["H", "4e", 0.0089, 0.6904, 0.6515], ["H", "4e", 0.0759, 0.5997, 0.7759], ["H", "4e", 0.0992, 0.1264, 0.2523], ["H", "4e", 0.3264, 0.0957, 0.2184], ["H", "4e", 0.3255, 0.6463, 0.5258], ["H", "4e", 0.3386, 0.5625, 0.4008], ["S", "4e", 0.2661, 0.6341, 0.0928], ["O", "4e", 0.0197, 0.115, 0.8261], ["O", "4e", 0.0521, 0.673, 0.1159], ["O", "4e", 0.1714, 0.116, 0.1712], ["O", "4e", 0.226, 0.5671, 0.955], ["O", "4e", 0.3002, 0.5697, 0.4972], ["O", "4e", 0.3857, 0.5671, 0.2245], ["O", "4e", 0.4084, 0.7282, 0.0814]], "relaxed_in": "r²SCAN+U (U = 2.5 eV on Fe)", "starting_structure": "a calculated one from the Materials Project"}, "values": {"filled_shells": {"Tl 6s": {"electrons_per_atom": 2.0, "centre_eV": -4.0, "lower_mark_eV": -5.9, "upper_mark_eV": -2.0}, "Tl 6p": {"electrons_per_atom": 0.4, "centre_eV": -4.69, "lower_mark_eV": -9.0, "upper_mark_eV": -2.7}, "Fe 3d": {"electrons_per_atom": 6.2, "centre_eV": -3.09, "lower_mark_eV": -6.1, "upper_mark_eV": -0.2}, "H 1s": {"electrons_per_atom": 0.4, "centre_eV": -8.85, "lower_mark_eV": -10.1, "upper_mark_eV": -6.1}, "S 3p": {"electrons_per_atom": 1.2, "centre_eV": -7.65, "lower_mark_eV": -9.0, "upper_mark_eV": -5.8}, "O 2p": {"electrons_per_atom": 5.0, "centre_eV": -5.03, "lower_mark_eV": -9.0, "upper_mark_eV": -2.2}}, "shares_within_0.3_eV_of_the_valence_band_top_percent": {"Fe 3d": 95, "O 2p": 4, "the rest": 1}, "shares_within_0.3_eV_of_the_conduction_band_bottom_percent": {"Tl 6p": 68, "Fe 3d": 12, "H 1s": 4, "O 2p": 3, "the rest": 12}, "shares_of_the_highest_filled_state_percent": {"Fe 3d": 95, "O 2p": 4, "the rest": 1}, "shares_of_the_lowest_empty_state_percent": {"Tl 6p": 77, "H 1s": 4, "O 2p": 3, "Fe 3d": 3, "the rest": 14}, "other_spins_edge_below_the_valence_band_top_eV": 1.41, "other_spins_edge_above_the_conduction_band_bottom_eV": 0.02, "top_and_bottom_have_opposite_spins": false}, "ground_state": {"method": "r²SCAN+U", "program": "our DFT code", "energy_above_hull_meV_per_atom": 0, "magnetic_order": "ferromagnetic", "kind_of_order_is_decided_in_this_method": false}, "notes_on_the_results": {"notes": ["What a shell has below the lowest energy that is counted, as in the 2s bands of N, O and F, is left out, so its count can be short. That limit may run through a band here, so the marks and centres of H 1s may depend on it.", "The remaining notes are on the crystal's structure and ground state.", "The magnetic order is undecided, since the lowest states are too close to rank with confidence.", "The electrons with a U may settle in several states, and this is the lowest that a search found in this cell.", "The ground state's band edges weren't searched for again with spin–orbit coupling, so its gap with that may be too wide."]}, "run_times": {"this_property": ["Our DFT code, r²SCAN+U single point with density of states (62 atoms, 36 k-points, 315-point k-mesh for the density of states, spin-polarised): 4.6 min on 16 vCPUs (AMD EPYC)."]}}